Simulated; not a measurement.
{"material": "Ti₃AlC₂ on AlN(0001)", "family": "contacts to nitride semiconductors", "design": {"semiconductor": "AlN", "face": "(0001)", "contact": "Ti3AlC2"}, "name": "Ti₃AlC₂ on AlN(0001)", "semiconductor": "AlN", "semiconductor_face": "(0001)", "contact": "Ti3AlC2", "contact_structure": "MAX phase", "contact_space_group": "P6_3/mmc", "spin": "none, so any magnetic order is left out", "terminating_element": null, "segregated_element": null, "method": "Periodic cells of alternating semiconductor and contact, each with two interfaces and its own orientation of the contact, which takes the strain. The learned potential PET-MAD chose each cell's endings and arrangement. Our DFT code then relaxed all but the semiconductor's middle in r²SCAN (PAW, 480 eV). A barrier joins r²SCAN's Fermi level to the bulk's HSE06 band edges through the electrostatic potential in that middle, with spin–orbit coupling in the valence edge. It is the named face's, and the interface energy is the mean of that face's and the opposite one's. The interface energy is against the bulk semiconductor and the strained contact, whose strain energy is the learned potential's, at the chemical potentials given, which are in the middle of any range that is left free, and against the pure element for any added atoms. That with no reservoir has each cell at the potentials that favour it least, of those that the two crystals allow. A relaxation has settled once its forces are under 0.12 eV/Å and the next step promises under 0.03 eV, or once they are under 0.35 eV/Å and two steps have gained under 0.03 eV.", "check_against_measurements": {"summary": "This method failed its comparison with measurements on such contacts. Against published electron barriers of 13 contacts on GaN and AlN, it was 1.16 eV off (root mean square), though studies of n-type and p-type layers differ by more than that among themselves. Within one study, the difference between two contacts was 1.00 eV off, which is worse than the 0.42 eV of predicting none. AlGaN₂, BN, most compounds and interface energies are unchecked. That comparison came before the search was made to favour stoichiometric faces, and a rerun of most of its cases was still worse than predicting none. The calculated gaps of GaN and AlN are 3.15 and 5.61 eV, against a measured 3.43 (Liu et al., MRS Proceedings) and 6.02 (Physical Review B 82, 075208, 2010). So these values are this method's, and aren't known to be a real contact's.", "properties": {}}, "notes": ["with one cell, the barrier is that of the arrangement found, and another search could give a different one", "on this polar face the barrier is rough, as the potential's slope in the semiconductor's middle is followed in a straight line to the face", "every interface is clean and at 0 K; the search lets the outer 3 to 4 Å of each crystal mix, which for a reactive metal can take up most or all of the contact, as that may be only 11 Å thick", "the search is short and can miss the lowest arrangement, and the barriers have no image lowering or band bending", "the k-mesh is shifted to leave out the zone's centre, so states at a band's very edge aren't sampled; a negative barrier means that the Fermi level lies in the band, and its size is rough", "VASP supplied the band edges' small steps from the k-mesh to the true extrema, and the spin–orbit shift", "in choosing the cells, any more or less N than a stoichiometric face has was priced at whichever end of the semiconductor's range of chemical potentials favours it least", "the search could add or remove outer atoms, so the element that meets the contact needn't be the one that usually ends this face"], "electron_barrier_eV": 3.17, "hole_barrier_eV": 2.43, "hse06_band_gap_eV": 5.61, "interface_energy_J_per_m2": 0.02, "interface_energy_with_no_reservoir_J_per_m2": 1.59, "values_are": "means over the cells", "cells_without_a_result": 0, "barrier_standard_error_eV": 0.27, "barrier_standard_error_is": "from the 0.27 eV by which such a contact's cells usually scatter", "chemical_potentials_against_the_elements_eV": {"Al": -1.63, "N": -1.63, "Ti": -0.66, "C": -0.99}, "cells": [{"contact_face": "(0001)", "contact_strains_percent": [1.2, 1.2], "area_angstrom2": 25.1, "formula": "C12Al30N27Ti18", "electron_barrier_eV": 3.17, "hole_barrier_eV": 2.43, "interface_energy_J_per_m2": 0.02, "rough_electron_barrier_at_the_opposite_face_eV": 0.3, "k_mesh": [6, 6, 1], "largest_force_eV_per_angstrom": 0.081, "relaxation_settled": true, "thickest_mixed_layer_angstrom": 0.0, "contact_atoms": 33, "contact_atoms_over_3.6_angstrom_from_the_semiconductors": 24, "structure_from_the_learned_potential": {"lattice_angstrom": [[0.0, 5.38, 0.0], [-4.659, -2.69, 0.0], [-1.558, -0.898, 38.436]], "species": ["Ti", "Ti", "Ti", "C", "C", "C", "Ti", "Ti", "Ti", "N", "N", "N", "Al", "Al", "Al", "N", "N", "N", "Al", "Al", "Al", "N", "N", "N", "Al", "Al", "Al", "N", "N", "N", "Al", "Al", "Al", "N", "N", "N", "Al", "Al", "Al", "N", "N", "N", "Al", "Al", "Al", "N", "N", "N", "Al", "Al", "Al", "N", "N", "N", "Al", "Al", "Al", "N", "N", "N", "Al", "Al", "Al", "Ti", "Ti", "Ti", "C", "C", "C", "Ti", "Ti", "Ti", "C", "C", "C", "Ti", "Ti", "Ti", "Al", "Al", "Al", "Ti", "Ti", "Ti", "C", "C", "C"], "cartesian_positions_angstrom": [[-3.105, -0.003, -14.347], [-4.658, 2.686, -14.347], [-1.552, 2.686, -14.346], [-4.657, -0.901, -13.065], [-3.104, 1.789, -13.065], [-1.551, 4.478, -13.065], [-3.105, -1.797, -12.014], [-1.552, 0.892, -12.014], [-4.657, 0.893, -12.014], [-3.104, -0.002, -10.372], [-4.657, -2.692, -10.372], [-1.552, 2.688, -10.371], [-3.104, 1.791, -9.651], [-4.657, -0.899, -9.651], [-1.551, -0.899, -9.651], [-3.106, 1.793, -7.803], [0.0, 1.792, -7.803], [-1.553, -0.897, -7.803], [-3.106, -0.001, -7.158], [-0.0, -0.001, -7.158], [-1.553, 2.689, -7.158], [-3.106, -0.001, -5.292], [-0.0, -0.001, -5.292], [-1.553, 2.689, -5.292], [-0.0, 1.793, -4.661], [-1.553, 4.483, -4.661], [-3.106, 1.793, -4.661], [0.0, 1.793, -2.781], [-1.553, 4.483, -2.781], [-3.106, 1.793, -2.781], [-3.106, 0.0, -2.193], [0.0, 0.0, -2.193], [-1.553, 2.69, -2.193], [-3.106, 0.0, -0.294], [0.0, 0.0, -0.294], [-1.553, 2.69, -0.294], [0.0, 1.793, 0.294], [-1.553, 4.483, 0.294], [-3.106, 1.793, 0.294], [0.0, 1.793, 2.193], [-1.553, 4.483, 2.193], [-3.106, 1.793, 2.193], [-3.106, 0.0, 2.781], [0.0, 0.0, 2.781], [-1.553, 2.69, 2.781], [-3.106, 0.0, 4.692], [0.0, -0.0, 4.692], [-1.553, 2.69, 4.692], [-0.0, 1.793, 5.259], [-1.553, 4.484, 5.259], [-3.106, 1.794, 5.259], [0.0, 1.794, 7.178], [-3.106, 1.794, 7.178], [-1.552, -0.896, 7.178], [-1.553, 2.691, 7.732], [0.0, 0.002, 7.732], [-3.106, 0.001, 7.732], [-3.108, 0.0, 9.659], [-0.002, 0.0, 9.659], [-1.554, 2.69, 9.659], [-0.002, 1.794, 10.226], [-3.108, 1.794, 10.226], [-1.555, -0.896, 10.226], [-1.552, 2.689, 12.433], [-3.106, -0.001, 12.433], [-4.658, 2.689, 12.433], [-4.658, 0.894, 13.551], [-3.105, 3.584, 13.551], [-1.552, 0.894, 13.551], [-4.658, -0.897, 14.802], [-3.105, 1.793, 14.802], [-1.552, -0.897, 14.802], [-4.658, 2.687, 16.112], [-1.552, 2.687, 16.112], [-3.105, -0.003, 16.112], [-3.105, 3.584, 17.165], [-4.658, 0.894, 17.165], [-1.552, 0.894, 17.165], [-0.003, 1.791, 19.452], [-1.556, 4.481, 19.452], [-3.109, 1.791, 19.452], [-3.11, 3.581, 21.739], [-0.005, 3.581, 21.739], [-1.558, 0.891, 21.739], [-0.004, 5.374, 22.785], [-1.556, 2.684, 22.785], [-3.109, -0.005, 22.785]]}, "structure_relaxed_in_r2scan": {"lattice_angstrom": [[0.0, 5.38, 0.0], [-4.659, -2.69, 0.0], [-1.552, -0.9, 38.562]], "species": ["Ti", "Ti", "Ti", "C", "C", "C", "Ti", "Ti", "Ti", "N", "N", "N", "Al", "Al", "Al", "N", "N", "N", "Al", "Al", "Al", "N", "N", "N", "Al", "Al", "Al", "N", "N", "N", "Al", "Al", "Al", "N", "N", "N", "Al", "Al", "Al", "N", "N", "N", "Al", "Al", "Al", "N", "N", "N", "Al", "Al", "Al", "N", "N", "N", "Al", "Al", "Al", "N", "N", "N", "Al", "Al", "Al", "Ti", "Ti", "Ti", "C", "C", "C", "Ti", "Ti", "Ti", "C", "C", "C", "Ti", "Ti", "Ti", "Al", "Al", "Al", "Ti", "Ti", "Ti", "C", "C", "C"], "cartesian_positions_angstrom": [[-3.11, 0.003, -14.318], [-4.663, 2.693, -14.318], [-1.557, 2.693, -14.318], [-4.662, -0.895, -13.052], [-3.109, 1.795, -13.052], [-1.556, 4.485, -13.052], [-3.109, -1.791, -12.031], [-1.556, 0.898, -12.031], [-4.662, 0.898, -12.031], [-3.105, -0.0, -10.306], [-4.658, -2.69, -10.306], [-1.552, 2.69, -10.306], [-3.105, 1.793, -9.66], [-4.658, -0.897, -9.66], [-1.552, -0.897, -9.66], [-3.105, 1.793, -7.773], [0.001, 1.793, -7.773], [-1.553, -0.897, -7.773], [-3.106, 0.0, -7.17], [0.0, -0.0, -7.17], [-1.552, 2.69, -7.17], [-3.106, 0.0, -5.28], [0.0, -0.0, -5.28], [-1.552, 2.69, -5.28], [0.0, 1.793, -4.672], [-1.553, 4.483, -4.672], [-3.106, 1.793, -4.672], [0.0, 1.793, -2.781], [-1.553, 4.483, -2.781], [-3.106, 1.793, -2.781], [-3.106, 0.0, -2.193], [0.0, 0.0, -2.193], [-1.553, 2.69, -2.193], [-3.106, 0.0, -0.294], [0.0, 0.0, -0.294], [-1.553, 2.69, -0.294], [0.0, 1.793, 0.294], [-1.553, 4.483, 0.294], [-3.106, 1.793, 0.294], [0.0, 1.793, 2.193], [-1.553, 4.483, 2.193], [-3.106, 1.793, 2.193], [-3.106, 0.0, 2.781], [0.0, 0.0, 2.781], [-1.553, 2.69, 2.781], [-3.107, -0.0, 4.669], [-0.0, -0.0, 4.669], [-1.553, 2.69, 4.669], [-0.001, 1.793, 5.277], [-1.554, 4.483, 5.277], [-3.106, 1.793, 5.277], [-0.001, 1.793, 7.166], [-3.107, 1.793, 7.166], [-1.554, -0.897, 7.166], [-1.554, 2.689, 7.774], [-0.001, -0.0, 7.774], [-3.107, -0.0, 7.774], [-3.107, -0.0, 9.666], [-0.001, -0.0, 9.666], [-1.554, 2.689, 9.666], [-0.001, 1.793, 10.299], [-3.107, 1.793, 10.299], [-1.554, -0.897, 10.299], [-1.55, 2.686, 12.638], [-3.102, -0.004, 12.638], [-4.655, 2.686, 12.638], [-4.661, 0.896, 13.716], [-3.108, 3.586, 13.716], [-1.555, 0.896, 13.716], [-4.66, -0.898, 14.991], [-3.107, 1.792, 14.991], [-1.554, -0.898, 14.991], [-4.66, 2.688, 16.285], [-1.554, 2.688, 16.285], [-3.107, -0.001, 16.285], [-3.11, 3.587, 17.344], [-4.663, 0.897, 17.344], [-1.557, 0.897, 17.344], [-0.008, 1.795, 19.617], [-1.561, 4.485, 19.617], [-3.114, 1.795, 19.617], [-3.111, 3.587, 21.899], [-0.005, 3.587, 21.899], [-1.558, 0.897, 21.899], [-0.003, 5.378, 22.941], [-1.556, 2.689, 22.941], [-3.109, -0.001, 22.941]]}}], "notes_on_the_results": {"notes": ["the search could add or remove atoms at the chemical potentials given, as if from a reservoir, and the interface energy includes what that gained; had the two crystals been their only source, with pure elements left over, the same cells would give 1.59 J/m², or less if those elements reacted in turn"]}, "run_times": ["structure search with the learned potential PET-MAD, 2 runs (87 to 203 atoms): 764 to 1,338 s each on 16 vCPUs (AMD EPYC).", "r²SCAN relaxation in our DFT code (87 atoms): 366 s on 16 vCPUs (Intel Xeon).", "r²SCAN single point in our DFT code (87 atoms): 158 s on 16 vCPUs (AMD EPYC)."]}